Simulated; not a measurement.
{"material": "amorphous SiO₂/largely crystalline HfO₂ with an oxide layer of 75% B and 25% Ce", "family": "dipole layers between amorphous silica and largely crystalline hafnia", "design": {"dopant": "B", "codopant": "Ce", "share": 25}, "added_cations_1e14_per_cm2": {"B": 5.44, "Ce": 1.81}, "method": "Learned potentials made this structure. NEP89 quenched the two films, and PET-MAD relaxed them, and then, with every mass set to 25 u, melted the middle of the stack at 5000 K, held it at 3200 K for 4.5 ps, cooled it to 1400 K in 9 ps and then to 100 K, and relaxed it. r²SCAN at 500 eV (PAW, Γ point, dipole correction) then relaxed it for up to 12 steps, towards 0.12 eV/Å. Atoms tagged 0 stayed where the potentials put them, and those tagged 2 moved as one body. The undoped stacks' and crystalline oxides' values were calculated beforehand in the DFT code, with the same PAW files. A threshold shift is the vacuum step of a blank, which is the same stack with a layer of HfO₂, less this stack's.", "check_against_measurements": "This method missed its check: for six elements, differences between mean shifts were 0.32 V off, where 0.25 was allowed and predicting no change gives 0.44. That supports a large change's direction, and not its size. The other quantities are unchecked. No measured shift was compared for B. No measured shift was compared for Ce.", "limits": "There is no silicon channel, gate metal or fixed charge, and the layer was put at the interface by hand. The potentials have no explicit long-range electrostatics. PET-MAD's energies favour large dipoles more than r²SCAN's do, so it probably exaggerates differences between layers. The slab's free faces can set its gap. The melt's height is fixed by an assumed volume for each oxide, which the added thickness mostly repeats.", "note": "This is one small glass. Its step scatters from glass to glass by 0.6 to 1.2 V, depending on the layer, so only the mean of many is a prediction. A state's shares are as the DFT code divides it among the atoms, and another division would give other shares.", "zero_of_the_shifts": "The blank only adds HfO₂ to HfO₂, which should shift nothing, yet its vacuum step lies 0.26 ± 0.05 V from that of the stack with no layer, for an unknown cause. So the zero of these shifts is unsure by about that much, and those from the blank were mostly more negative than the measured ones.", "threshold_shift_of_all_cells_V": {"mean": -0.508, "standard_error": 0.073, "cells": 122, "mean_from_the_stack_with_no_layer": -0.241}, "r2SCAN": {"vacuum_step_hafnia_less_silica_eV": 2.314, "slab_gap_eV": 1.077, "highest_filled_state_shares": {"O": 0.94, "Si": 0.0, "Hf": 0.03, "B": 0.02, "Ce": 0.0}, "lowest_empty_state_shares": {"O": 0.55, "Si": 0.45, "Hf": 0.0, "B": 0.0, "Ce": 0.0}, "threshold_shift_V": -3.665, "largest_force_left_eV_per_angstrom": 0.595, "dopants": {"B": {"effective_coordination_number": 2.93, "oxygen_bond_angstrom": 1.372, "share_of_its_oxygens_on_Si": 0.18, "share_of_its_oxygens_on_Hf": 0.71}, "Ce": {"effective_coordination_number": 4.97, "oxygen_bond_angstrom": 2.222, "share_of_its_oxygens_on_Si": 0.0, "share_of_its_oxygens_on_Hf": 0.8}}, "Si_O_Si_bridges": 46, "oxygens_on_one_Si": 3, "O_O_bonds": 0}, "structure_from_the_learned_potentials": {"cell_angstrom": [10.5, 10.5, 29.0], "elements": "O O O O Si O O Si O Si O Si O O O O O Si Si O O Si Si Si O Si O O O Si O O O Si Si O O O Si O Si O O Si O Si O O Si O O O O O Si O O O O O O Si O Si Si O O O Si O O Si O O Hf O O O O O Hf O Hf Hf O O O Hf Hf O Hf Hf O O Hf Hf O O O O O O O O O Hf O O Hf Hf O O O O O O O Hf O O O Hf Hf Hf O Hf Hf O O O Hf O O O Hf O O O Hf O Hf O Hf O O B O O O O O O O O B B B O O O B O Ce B Ce", "tags": "111010101100111010101010011111110101000001110000000000011001110011110001112212122212112122222111111122121221212212112121112111222212211221112122111111111111111111111", "positions_angstrom": [[0.702, 6.212, 13.767], [7.794, 8.305, 9.753], [9.754, 2.33, 12.134], [5.884, 2.443, 5.635], [0.647, 1.766, 11.577], [0.564, 1.267, 5.55], [7.047, 2.014, 12.064], [8.22, 1.629, 8.435], [8.858, 5.984, 9.399], [3.543, 5.548, 10.576], [4.979, 0.571, 7.4], [3.121, 4.092, 7.818], [6.459, 8.492, 11.866], [0.462, 9.449, 9.76], [7.516, 7.294, 15.874], [8.508, 2.124, 5.395], [9.062, 9.394, 11.692], [9.2, 8.319, 6.012], [1.667, 9.178, 8.792], [8.0, 7.351, 5.406], [5.678, 0.704, 10.135], [5.835, 0.018, 8.653], [7.927, 8.259, 11.361], [1.862, 1.843, 8.912], [3.276, 1.653, 5.766], [4.373, 7.918, 9.125], [8.471, 2.023, 9.934], [3.013, 5.062, 9.115], [0.076, 5.461, 11.328], [1.026, 6.433, 12.224], [8.187, 4.264, 11.301], [2.498, 6.128, 11.64], [7.012, 6.582, 7.683], [9.01, 5.597, 10.969], [3.934, 6.487, 6.304], [3.061, 8.894, 9.485], [9.583, 1.3, 7.632], [5.411, 6.386, 5.61], [4.66, 1.943, 6.584], [0.157, 7.94, 5.363], [6.974, 6.236, 6.082], [0.827, 0.212, 12.037], [3.176, 1.974, 9.839], [8.344, 2.669, 11.401], [1.915, 0.639, 7.82], [9.534, 1.0, 6.028], [1.792, 3.168, 7.95], [2.84, 7.321, 5.445], [8.152, 7.243, 8.643], [7.395, 0.229, 8.247], [2.162, 9.77, 5.559], [4.149, 7.168, 7.746], [7.429, 4.682, 5.763], [3.195, 5.057, 6.53], [1.643, 8.293, 5.942], [0.811, 8.023, 11.916], [4.562, 6.801, 10.274], [9.048, 9.944, 5.761], [7.467, 2.858, 7.677], [8.454, 6.82, 11.869], [4.089, 4.167, 11.202], [5.764, 1.074, 11.743], [4.41, 3.12, 7.674], [1.981, 0.748, 6.175], [3.389, 2.711, 11.316], [0.635, 1.716, 9.926], [5.531, 8.96, 8.84], [4.414, 1.85, 12.145], [7.337, 3.072, 6.069], [9.196, 7.953, 7.615], [1.437, 8.235, 7.539], [0.155, 9.383, 11.42], [7.866, 10.006, 16.34], [0.486, 8.474, 19.922], [2.286, 0.478, 23.209], [0.534, 6.877, 23.634], [4.001, 2.14, 16.101], [2.29, 9.725, 21.625], [5.406, 9.187, 17.926], [5.787, 9.732, 21.622], [9.285, 0.48, 23.207], [5.786, 7.205, 21.822], [0.524, 2.111, 18.359], [5.786, 0.482, 23.206], [6.135, 6.795, 18.686], [9.571, 3.514, 17.822], [5.786, 1.955, 21.816], [6.126, 8.86, 16.008], [7.537, 8.319, 22.105], [7.537, 4.437, 23.578], [5.786, 5.732, 23.21], [0.538, 3.065, 22.107], [4.037, 4.436, 23.582], [3.89, 0.721, 19.654], [5.849, 4.736, 19.432], [2.231, 10.007, 19.474], [7.151, 4.451, 17.75], [0.374, 0.567, 19.726], [9.269, 6.342, 18.166], [0.676, 5.777, 19.592], [0.536, 4.435, 23.579], [9.287, 7.2, 21.813], [7.559, 3.337, 19.939], [7.539, 6.879, 23.632], [7.582, 8.344, 19.898], [7.537, 3.069, 22.105], [2.286, 7.198, 21.819], [5.549, 4.454, 14.914], [4.035, 8.317, 22.109], [9.287, 4.736, 19.511], [7.537, 9.687, 23.58], [0.535, 9.684, 23.576], [2.426, 5.409, 15.141], [2.286, 1.948, 21.818], [7.689, 0.434, 19.364], [4.033, 8.734, 20.035], [4.034, 6.878, 23.637], [3.746, 2.214, 18.11], [9.288, 1.951, 21.818], [2.057, 3.431, 18.025], [2.524, 6.164, 17.871], [2.488, 4.801, 19.481], [4.036, 3.068, 22.107], [0.705, 7.202, 18.107], [2.12, 0.916, 17.938], [5.692, 10.323, 19.504], [2.286, 5.728, 23.211], [5.786, 4.483, 21.624], [4.036, 1.628, 23.633], [4.038, 9.686, 23.582], [4.16, 5.263, 16.067], [7.535, 1.629, 23.631], [9.284, 9.728, 21.622], [4.063, 3.357, 19.975], [4.1, 7.496, 18.404], [9.287, 4.477, 21.621], [0.536, 1.626, 23.637], [0.398, 3.26, 20.026], [9.334, 9.797, 19.541], [9.712, 9.054, 17.629], [9.286, 5.731, 23.205], [5.694, 8.416, 14.095], [0.537, 8.314, 22.104], [2.289, 4.477, 21.626], [0.435, 6.436, 16.098], [6.54, 3.54, 15.12], [7.868, 3.862, 15.135], [2.308, 8.617, 18.042], [4.705, 7.135, 16.419], [5.727, 1.575, 18.247], [1.91, 2.69, 12.0], [5.206, 0.118, 15.614], [5.736, 10.43, 12.841], [6.308, 2.208, 15.498], [9.051, 10.092, 16.956], [5.933, 9.092, 13.001], [5.095, 1.442, 15.699], [7.611, 5.924, 20.145], [4.113, 5.976, 19.841], [4.555, 4.307, 17.761], [1.232, 6.025, 15.059], [9.543, 0.884, 17.304], [7.633, 2.269, 17.679], [7.17, 7.068, 19.523], [8.502, 5.662, 16.249]]}, "structure_after_r2SCAN": {"cell_angstrom": [10.5, 10.5, 29.0], "elements": "O O O O Si O O Si O Si O Si O O O O O Si Si O O Si Si Si O Si O O O Si O O O Si Si O O O Si O Si O O Si O Si O O Si O O O O O Si O O O O O O Si O Si Si O O O Si O O Si O O Hf O O O O O Hf O Hf Hf O O O Hf Hf O Hf Hf O O Hf Hf O O O O O O O O O Hf O O Hf Hf O O O O O O O Hf O O O Hf Hf Hf O Hf Hf O O O Hf O O O Hf O O O Hf O Hf O Hf O O B O O O O O O O O B B B O O O B O Ce B Ce", "tags": "111010101100111010101010011111110101000001110000000000011001110011110001112212122212112122222111111122121221212212112121112111222212211221112122111111111111111111111", "positions_angstrom": [[1.148, 6.017, 13.848], [7.738, 8.296, 9.734], [9.726, 2.307, 12.115], [5.884, 2.443, 5.635], [0.617, 1.723, 11.588], [0.564, 1.267, 5.55], [6.998, 2.082, 12.008], [8.22, 1.629, 8.435], [8.928, 6.031, 9.412], [3.573, 5.546, 10.572], [4.979, 0.571, 7.4], [3.121, 4.092, 7.818], [6.356, 8.537, 11.801], [0.441, 9.249, 9.876], [8.371, 7.475, 15.795], [8.508, 2.124, 5.395], [8.99, 9.379, 11.698], [9.2, 8.319, 6.012], [1.638, 8.958, 8.924], [8.0, 7.351, 5.406], [5.671, 0.691, 10.133], [5.835, 0.018, 8.653], [7.838, 8.26, 11.355], [1.862, 1.843, 8.912], [3.276, 1.653, 5.766], [4.42, 7.868, 9.146], [8.471, 2.02, 9.925], [3.052, 5.05, 9.11], [0.064, 5.502, 11.46], [1.107, 6.416, 12.326], [8.214, 4.272, 11.233], [2.478, 6.292, 11.451], [7.012, 6.582, 7.683], [9.028, 5.627, 11.001], [3.934, 6.487, 6.304], [3.06, 8.75, 9.562], [9.583, 1.3, 7.632], [5.411, 6.386, 5.61], [4.66, 1.943, 6.584], [0.157, 7.94, 5.363], [6.974, 6.236, 6.082], [0.78, 0.176, 12.06], [3.169, 2.019, 9.838], [8.329, 2.686, 11.391], [1.915, 0.639, 7.82], [9.534, 1.0, 6.028], [1.792, 3.168, 7.95], [2.84, 7.321, 5.445], [8.152, 7.243, 8.643], [7.395, 0.229, 8.247], [2.162, 9.77, 5.559], [4.149, 7.168, 7.746], [7.429, 4.682, 5.763], [3.195, 5.057, 6.53], [1.643, 8.293, 5.942], [0.724, 8.005, 12.167], [4.685, 6.71, 10.23], [9.048, 9.944, 5.761], [7.467, 2.858, 7.677], [8.366, 6.824, 11.843], [4.02, 4.173, 11.276], [5.76, 1.067, 11.757], [4.41, 3.12, 7.674], [1.981, 0.748, 6.175], [3.354, 2.696, 11.348], [0.643, 1.655, 9.931], [5.501, 8.966, 8.803], [4.376, 1.793, 12.123], [7.337, 3.072, 6.069], [9.196, 7.953, 7.615], [1.437, 8.235, 7.539], [0.092, 9.318, 11.552], [8.721, 10.097, 16.426], [1.344, 8.499, 19.978], [3.156, 0.503, 23.278], [1.404, 6.901, 23.702], [4.879, 2.135, 16.187], [3.16, 9.75, 21.693], [6.267, 9.24, 17.966], [6.657, 9.757, 21.69], [10.156, 0.504, 23.276], [6.657, 7.23, 21.891], [1.383, 2.144, 18.432], [6.656, 0.507, 23.274], [7.019, 6.829, 18.712], [10.412, 3.545, 17.906], [6.656, 1.98, 21.884], [6.977, 8.95, 16.076], [8.408, 8.344, 22.174], [8.407, 4.461, 23.647], [6.656, 5.756, 23.279], [1.408, 3.089, 22.176], [4.908, 4.46, 23.65], [4.746, 0.759, 19.741], [6.697, 4.773, 19.495], [3.086, 10.045, 19.557], [7.956, 4.452, 17.759], [1.225, 0.596, 19.788], [10.109, 6.386, 18.262], [1.565, 5.811, 19.628], [1.407, 4.459, 23.647], [10.157, 7.225, 21.881], [8.414, 3.365, 19.976], [8.41, 6.904, 23.701], [8.448, 8.361, 19.96], [8.408, 3.093, 22.173], [3.157, 7.222, 21.888], [6.138, 4.529, 15.01], [4.906, 8.342, 22.178], [10.176, 4.776, 19.598], [8.407, 9.711, 23.649], [1.405, 9.709, 23.644], [3.123, 5.543, 15.066], [3.157, 1.972, 21.886], [8.555, 0.465, 19.444], [4.931, 8.784, 20.09], [4.905, 6.902, 23.706], [4.606, 2.233, 18.18], [10.158, 1.975, 21.886], [2.914, 3.462, 18.069], [3.397, 6.178, 17.862], [3.372, 4.823, 19.542], [4.906, 3.093, 22.175], [1.554, 7.242, 18.18], [2.983, 0.943, 18.015], [6.54, 10.345, 19.597], [3.156, 5.753, 23.279], [6.656, 4.508, 21.692], [4.906, 1.652, 23.702], [4.908, 9.71, 23.651], [4.79, 5.363, 16.196], [8.406, 1.654, 23.699], [10.154, 9.753, 21.691], [4.934, 3.394, 20.034], [4.97, 7.544, 18.472], [10.158, 4.502, 21.69], [1.407, 1.65, 23.705], [1.277, 3.301, 20.086], [10.191, 9.811, 19.626], [10.564, 9.09, 17.689], [10.156, 5.755, 23.273], [6.292, 8.484, 14.183], [1.408, 8.338, 22.173], [3.159, 4.501, 21.694], [1.186, 6.528, 16.154], [7.25, 3.752, 15.151], [8.515, 4.223, 14.95], [3.172, 8.636, 18.137], [5.536, 7.162, 16.484], [6.578, 1.581, 18.327], [1.874, 2.651, 12.013], [6.212, 0.244, 15.6], [5.81, 10.464, 12.885], [7.182, 2.402, 15.562], [9.918, 10.148, 17.035], [6.133, 9.144, 13.071], [6.03, 1.56, 15.76], [8.468, 5.94, 20.199], [4.97, 6.032, 19.896], [5.364, 4.36, 17.836], [1.884, 6.044, 15.097], [10.438, 0.928, 17.351], [8.485, 2.277, 17.815], [8.041, 7.089, 19.578], [9.213, 5.772, 16.36]]}, "run_times": ["melt and quench of 2 cells with the learned potential PET-MAD, 64 runs (165 atoms): 2,127 to 4,550 s each on 4 vCPUs (AMD EPYC, Intel Xeon).", "r²SCAN relaxation, 126 runs (165 atoms): 375 to 9,217 s each on 16 vCPUs (AMD EPYC, Intel Xeon).", "HSE06 single point, 3 runs (165 atoms): 893 to 955 s each on 16 vCPUs (Intel Xeon).", "r²SCAN relaxation, with no result as it passed its time limit: 21,604 s on 16 vCPUs (Intel Xeon)."]}